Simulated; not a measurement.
{"formula": "Li2Hg2IrO6", "space_group": "C2/m", "property": "electric field gradients and quadrupole couplings", "method": {"name": "r²SCAN", "program": "dft", "known_error": "These runs use the DFT code's usual PAW data, as the ground state did."}, "notes": ["The gradients are for atoms at rest. Vzz is the tensor's principal value of largest size. A coupling is the size of eQVzz/h, for the isotope's tabulated quadrupole moment Q (Stone, IAEA, INDC(NDS)-0833, 2021). A site's number counts its element's sites in the structure's order.", "Spin–orbit coupling is left out, which can move the gradients at and beside Hg and Ir. In our tests it moved some heavy elements' by next to nothing, and Bi's in Bi₂Se₃ by over half.", "We haven't compared a gradient at Hg with measurement, so the known error doesn't cover it.", "The gradient at Ir depends on how its open d shell is filled, which spin–orbit coupling, left out here, can change. In our tests on four salts of Fe with nearly degenerate d orbitals, the splittings were mostly 1.6 to 3 times too large.", "The remaining notes are on the crystal's structure and ground state.", "The magnetic orders were compared without spin–orbit coupling, which is strong on Ir, and can change which is lowest.", "r²SCAN can choose the wrong magnetic order, or give one to a crystal that really has none."], "caution": "Some of these results are doubtful; see the notes after them.", "values": {"sites": {"Li": {"Vzz_1e21_V_per_m2": 0.079, "asymmetry": 0.89, "isotope": "7Li", "quadrupole_coupling_size_MHz": 0.076, "highest_NQR_line_MHz": 0.043}, "Hg": {"Vzz_1e21_V_per_m2": -66.1, "asymmetry": 0.09, "Vzz_axis": "towards a neighbouring O", "isotope": "201Hg", "quadrupole_coupling_size_MHz": 618, "highest_NQR_line_MHz": 310}, "Ir": {"Vzz_1e21_V_per_m2": 28.2, "asymmetry": 0.34, "isotope": "191Ir", "quadrupole_coupling_size_MHz": 557, "highest_NQR_line_MHz": 284}, "O1": {"Vzz_1e21_V_per_m2": 5.23, "asymmetry": 0.74, "isotope": "17O", "quadrupole_coupling_size_MHz": 3.24, "highest_NQR_line_MHz": 0.893}, "O2": {"Vzz_1e21_V_per_m2": 13.1, "asymmetry": 0.84, "isotope": "17O", "quadrupole_coupling_size_MHz": 8.12, "highest_NQR_line_MHz": 2.2}}}, "structure": {"cell": {"a": 5.047, "b": 9.609, "c": 6.543, "beta": 118.43}, "sites": [["Li", "4g", 0, 0.3235, 0], ["Hg", "4h", 0, 0.1488, 0.5], ["Ir", "2a", 0, 0, 0], ["O", "4i", 0.4065, 0, 0.1738], ["O", "8j", 0.0393, 0.159, 0.819]], "relaxed_in": "r²SCAN", "starting_structure": "a calculated one from the Alexandria database"}, "ground_state": {"method": "r²SCAN", "program": "dft", "energy_above_hull_meV_per_atom": 68, "magnetic_order": "ferromagnetic", "kind_of_order_is_decided_in_this_method": false}, "notes_on_the_results": {"notes": ["The gradient at Ir is less sure than the known error says.", "The gradients are those of the magnetic state, whose order, uneven filling of the orbitals or slight distortion can give a site a gradient or an asymmetry that the structure's symmetry forbids. Where it makes a site's atoms differ, the largest is given. Vzz runs from +12.5 to +13.1 at O2. An NQR line leaves out the hyperfine field of that order, which would split it.", "Where the asymmetry is near 1, Vzz's sign and axis say little.", "The remaining notes are on the crystal's structure and ground state.", "The magnetic order is undecided, since an order that lay near or below parallel spins in rougher runs has no final run on this structure.", "A distortion to a lower symmetry strains the crystal by up to 0.5% and shifts atoms by up to 0.03 Å, which is averaged out in the structure that is given.", "Without a U, the gap in r²SCAN of a compound with moments on an open d shell can be several times too narrow.", "We don't give the band gap with spin–orbit coupling, which is in doubt."]}, "run_times": {"this_property": ["r²SCAN single point with electric field gradients (22 atoms, 756 k-points, spin-polarised): 4.1 min on 16 vCPUs (Intel Xeon).", "r²SCAN single point with electric field gradients on a coarser k-mesh as a check (22 atoms, 360 k-points, spin-polarised): 1.9 min on 16 vCPUs (Intel Xeon).", "Together these used 97 vCPU-minutes."]}}